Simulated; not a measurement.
{"formula": "K3Co2H9", "space_group": "P6_3/mmc", "property": "band gap", "method": {"name": "HSE06, without phonons or spin–orbit coupling, but for the values that name the coupling", "program": "dft", "known_error": "In our tests on eight compounds of Cr, Fe, Co or Ni without moments, HSE06's gap was always wider than the measured one, by 0.5 to 2.3 eV, about as much as it lay above plain r²SCAN's."}, "notes": ["If this gap lies between the filled and the empty d levels of Co, HSE06 may overstate it, since in pyrite it sets such levels over 1 eV farther apart than GW does (Zhang and Jiang, 2021, Front. Chem. 9, 747972)."], "values": {"band_gap_eV": 3.9, "gap_type": "direct", "valence_top_at": "M", "conduction_bottom_at": "M", "least_direct_gap_eV": 3.9, "band_gap_with_spin_orbit_eV": 3.9}, "structure": {"cell": {"a": 5.561, "c": 13.65}, "sites": [["K", "2b", 0, 0, 0.25], ["K", "4f", "1/3", "2/3", 0.0829], ["Co", "4f", "1/3", "2/3", 0.669], ["H", "6h", 0.5354, 0.0708, 0.25], ["H", "12k", 0.2116, 0.4232, 0.6009]], "relaxed_in": "r²SCAN", "starting_structure": "a calculated one from the Alexandria database"}, "ground_state": {"method": "r²SCAN", "program": "dft", "energy_above_hull_meV_per_atom": 0, "band_gap_eV": 1.84, "magnetic_order": "none"}, "notes_on_the_results": {"notes": ["The valence bands are as high at Γ, to within 0.01 eV.", "Spin–orbit coupling doesn't change the gap in r²SCAN on this structure, and so is taken not to change HSE06's."]}, "run_times": {"this_property": ["HSE06 single point with band energies (28 atoms, 32 k-points, bands at 2 k-points): 39 s on 16 vCPUs (Intel Xeon).", "r²SCAN+SOC single point with band energies (28 atoms, 32 k-points, with a search for the band edges over many further k-points): 43 s on 16 vCPUs (Intel Xeon).", "Together these used 22 vCPU-minutes.", "Of these, the runs added for a study of the band edges with spin–orbit coupling (methods run: r²SCAN+SOC) used 11 vCPU-minutes.", "A calculation may also rest on runs that weren't added for it."]}}